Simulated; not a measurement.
{"formula": "Zr3RuIr2Ga3", "space_group": "P-62m", "property": "orbital make-up of the electronic states", "method": {"name": "r²SCAN, with Löwdin's projections of the states", "program": "our DFT code", "known_error": "In our tests on 61 crystals, our DFT code and VASP agreed within 0.05 eV on a centre and 1 point on a share nine times in ten, but another choice of orbitals often changes a share by 10 to 60% of itself, and typically moves a centre by 0.1 eV, or by 0.3 for an early metal's d and 0.7 for a metal's p."}, "notes": ["Our DFT code projects the states on free atoms' orbitals, made orthogonal by Löwdin's method, and our own script averages over energy, so counts and shares are approximate.", "A shell's centre is the mean energy of the middle 80% of its filled states, over all its element's atoms, and its marks are the means around their 10% and 90% points. Its count includes its share of the bonds, so a formally empty shell has one too.", "Energies are from the Fermi level, and states are counted down to −12 eV, or −17 for Zr 4d, Ga 4s and Ga 4p. A shell may have gaps between its marks, so its centre is a mean and needn't be a level. Weight in a distant band can pull a mark far out, and the centre too.", "Densities of states are of both spins, and are converged to about 5%, except beside narrow peaks and in dips. Those at the Fermi level are averaged over about 0.1 eV, so beside a steep edge they take in its tail.", "The rest of the states lies in shells that aren't named, such as most elements' outer s, or in no orbital, as between the atoms. Most metals' empty p shells aren't projected on, so their neighbours' counts and shares take in part of that weight.", "These states are calculated without spin–orbit coupling, which would split Ir 5d."], "structure": {"cell": {"a": 7.359, "c": 3.242}, "sites": [["Zr", "3f", 0.3873, 0, 0], ["Ru", "1a", 0, 0, 0], ["Ir", "2d", "1/3", "2/3", 0.5], ["Ga", "3g", 0.7239, 0, 0.5]], "relaxed_in": "r²SCAN", "starting_structure": "a calculated one from the Open Quantum Materials Database"}, "values": {"filled_shells": {"Zr 4d": {"electrons_per_atom": 3.0, "centre_eV": -2.64, "lower_mark_eV": -5.8, "upper_mark_eV": -0.4}, "Ru 4d": {"electrons_per_atom": 7.4, "centre_eV": -2.25, "lower_mark_eV": -4.4, "upper_mark_eV": -0.9}, "Ir 5d": {"electrons_per_atom": 7.9, "centre_eV": -3.16, "lower_mark_eV": -4.6, "upper_mark_eV": -1.7}, "Ga 4s": {"electrons_per_atom": 1.1, "centre_eV": -6.97, "lower_mark_eV": -8.6, "upper_mark_eV": -2.7}, "Ga 4p": {"electrons_per_atom": 2.3, "centre_eV": -3.0, "lower_mark_eV": -6.0, "upper_mark_eV": -0.5}}, "states_at_the_fermi_level_per_eV_per_atom": 0.54, "mean_states_per_eV_per_atom_in_ranges_from_the_fermi_level": {"−1.5 to 0 eV": 0.61, "−0.3 to 0 eV": 0.47, "0 to 0.3 eV": 0.35, "0 to 1.5 eV": 0.43}, "shares_at_the_fermi_level_percent": {"Zr 4d": 44, "Ga 4p": 27, "Ir 5d": 13, "Ru 4d": 8, "Ga 4s": 1, "the rest": 6}, "states_at_the_fermi_level_per_eV_per_atom_of_its_element": {"Zr 4d": 0.72, "Ru 4d": 0.38, "Ir 5d": 0.32, "Ga 4s": 0.014, "Ga 4p": 0.44}}, "ground_state": {"method": "r²SCAN", "program": "our DFT code", "energy_above_hull_meV_per_atom": 0, "magnetic_order": "none"}, "notes_on_the_results": {"notes": ["Within 1.5 eV of the Fermi level the density of states, per eV and atom and averaged over about 0.1 eV, is highest (0.94) at −0.50 eV. It stays above half of that from −0.97 to −0.23 eV. Within 1.5 eV of the Fermi level it is lowest (0.15) at +0.35 eV."]}, "run_times": {"this_property": ["Our DFT code, r²SCAN single point with density of states (9 atoms, 396 k-points, 2,420-point k-mesh for the density of states): 24 s on 16 vCPUs (AMD EPYC)."]}}